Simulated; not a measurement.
{"step": "Co(tmeda)Cl2* → Co(CH3N(CH2)CH2CH2N(CH3)CH3)Cl2* + H*", "covered_by": "N(CH3)2*, 4 in the cell, or 2.7 a nm²", "abbreviations": {"tmeda": "tetramethylethylenediamine, C6H16N2"}, "face": "CoSi₂(111)", "about": "Part of a network of reactions for the thermal atomic layer deposition of CoSi2 on itself. The slab was cut from the crystal at rev-vdW-DF2's lattice (a = 5.349 Å), and is 10.7 Å thick, with its lowest 50% of atoms held and Si outermost. In rev-vdW-DF2 it had the lowest surface energy of 18 endings of 9 low-index faces that aren't polar, each in its smallest cell, at chemical potentials midway between those of the film's equilibria with its two neighbouring solids. In rev-vdW-DF2's tests of this slab with Cl, CO and an adatom, a finer k-mesh than the energies' moved an energy of adsorption by up to 0.02 eV (1.6%), a wider cell (where the site was the same) by 0.01 eV (1.2%), and more held layers by 0.09 eV (7.5%), where the percentages are of those energies' mean size.", "method": "Plane-wave PAW DFT in our DFT code. rev-vdW-DF2 made the structures and vibrations, from starts that learned potentials proposed, and r²SCAN+rVV10, optB88-vdW and RPBE are single points on those structures. optB88-vdW is close kin to rev-vdW-DF2, so their agreement shows little. RPBE has no dispersion, so it binds large fragments too weakly, to the slab and to each other. A star marks what is adsorbed. Energies are electronic, with no zero-point energy unless they say so. PET-MAD ran with D3 dispersion. The slab is Co48Si96, with its lowest 72 atoms held, in a cell of 1.49 nm² by 30 Å, with a dipole correction. Its k-mesh is 2×2 shifted for structures and 3×3 shifted for energies, which are extrapolated from a Gaussian smearing of 0.2 eV. Each energy had a search for lower electronic states. rev-vdW-DF2's also tested for a magnet, and the other methods have spin only where it found one. In a bond or a structure the slab's atoms are marked (s) and the layer's (l), and z is from the slab's highest atom under the layer alone. Atoms count as bonded within 1.22 times the sum of their covalent radii plus 0.1 Å, and hollows of different stacking aren't told apart. Wavenumbers are with the slab held still, so by the reduced mass the stretch of a bond to one of its atoms is too low, by up to about half where that atom is much the lighter. The layer is held still too, so the stretch of a heavy atom's bond to one of its light atoms can be several times too low. The layer's copies are spectators, and whatever the equation names is added to them. Every structure has that same count, which stay whole on the slab but are arranged anew, and its energy is taken against the layer alone, as its own search arranged it, which needn't be the lowest way. What is added can squeeze the spectators into the rest of a small cell, which can cost more than on a wide face at this coverage. Only a metal atom that is added, bare or in a complex, may bond to spectators, and not if one of its ligands is their like. Any other bond to one counts as another species, and so as another step. Whether such a layer would form, or last at a process's temperature, isn't tested here. Each reactant and product is at its lowest found, in a cell of its own with the whole layer. But Co(tmeda)Cl2* was sought by landing the free molecule, so a lower form may lie behind a barrier. A path may pass through such a form, and the values still count from the given one.", "the_layer_alone_in_rev-vdW-DF2": {"copies_by_their_bonds": {"N to 1 Co and 1 Si": 4}}, "search": "The learned potential PET-MAD began 18 scans and 40 guesses with the bonds half made, tried tops in 112 further arrangements of the spectators, and refined the lowest. A further search put DFT's top on the clean face among the spectators. Another search began from a low pose of Co(tmeda)Cl2* that DFT had relaxed. DFT tried only the lowest few paths, and a lower one may exist. Moves between sites, of the spectators too, are taken to be faster than the step.", "known_errors": ["Against 15 barriers of small molecules on Ru, Rh, Ir and NiAl, derived from measurements (three are those of functionals that match molecular beams, one of them RPBE), the mean absolute error was 0.41 eV (46% of the mean size) in rev-vdW-DF2, 0.50 (55%) in r²SCAN+rVV10, 0.35 (39%) in optB88-vdW and 0.16 (18%) in RPBE. On average rev-vdW-DF2 put the 7 from the gas 0.56 eV (77%) too low, the 5 splittings on the surface 0.29 eV (31%) too low and the 3 recombinations 0.28 eV (22%) too high. In rev-vdW-DF2, 29 differences between them of over 0.2 eV (0.87 on average) were 58% off, and 86% had the right sign. So rev-vdW-DF2 missed our pass mark (0.2 eV and 25%, with differences under 50% off and 85% right in sign). RPBE met it. Trends between faces are barely tested. No measured case had a halogen, a precursor or a large ligand, or was on Mo or a silicide.", "In all 26 whole reactions that were checked against tabulated enthalpies (of metal halides, carbonyls and RuO₄), all four methods put the way from the gaseous precursor to the film too far uphill, by a mean 1.6 to 1.9 eV a molecule (47% to 57% of the mean size). Their spread doesn't show this error, and how it's shared among the steps is unknown.", "That check is of clean faces. Among spectators only two values were checked, water's binding among O on Ru and CO's barrier to burning among O on Rh (with 0.44 of a layer, against the measured 0.5), and the mean absolute error was 0.18 eV (20% of the mean size) in rev-vdW-DF2, 0.33 (37%) in r²SCAN+rVV10, 0.18 (21%) in optB88-vdW and 0.27 (30%) in RPBE. These are too few for a pass.", "A lower arrangement may exist. A fragment that is no step's reactant has seldom had such a start.", "Of 161 random states and tops on covered faces, a search twice as long from another seed found one lower by over 0.1 eV for 29 (18%), by 1.12 eV at most, and only a higher one for 25. It found one for 1 of the 2 that had none.", "In 14 random cases with no spin in the narrower cells, VASP's r²SCAN+rVV10 gave the saddles' heights over their two ends within 0.008 eV of this program's on average (1.0% of their mean size), and 0.04 eV at worst."], "outcome": "The top is a saddle that was converged on DFT's forces, with a negative curvature along its mode. DFT relaxations from its two sides gave the structures before and after it. Those could stop at 0.05 eV/Å, so either may be a shelf and no true minimum.", "top_above_the_reactants_eV": {"covered": {"rev-vdW-DF2": 1.94, "r²SCAN+rVV10": 1.97, "optB88-vdW": 2.06, "RPBE": 2.16, "range": "0.22 eV, 11% of their mean size (0.12 eV without RPBE)"}, "clean": {"rev-vdW-DF2": 1.27, "r²SCAN+rVV10": 1.2, "optB88-vdW": 1.31, "RPBE": 1.08}}, "top_above_the_free_molecule_eV": {"covered": {"rev-vdW-DF2": 0.19, "r²SCAN+rVV10": 0.35, "optB88-vdW": 0.1, "RPBE": 3.18, "range": "3.08 eV, 323% of their mean size (0.25 eV without RPBE)", "signs": "agree"}, "clean": {"rev-vdW-DF2": -1.09, "r²SCAN+rVV10": -1.1, "optB88-vdW": -1.04, "RPBE": 0.78}}, "rise_of_the_top_from_the_clean_face_eV": {"rev-vdW-DF2": 1.27, "r²SCAN+rVV10": 1.45, "optB88-vdW": 1.14, "RPBE": 2.4, "range": "1.26 eV, 81% of their mean size (0.31 eV without RPBE)", "signs": "agree"}, "entrance": "PET-MAD pressed the molecule through the layer onto the slab and lifted it off in several ways, and DFT relaxed only the highest point of the lowest one or two, with the height of its centre held and springs that keep its bonds from stretching far, which can raise it. A point whose layer then moved by over 0.8 Å is passed over, so the easiest way in may be lower. It lay 3.2 Å from the slab, and at -0.24 eV against the free molecule in rev-vdW-DF2. So no clear barrier over the gas was seen, but the potential may hide one further in. The layer moved by up to 0.3 Å in that relaxation, so a point further in may lie higher.", "rates": {"about": "By transition-state theory, at kT/h over the highest in free energy of the top and the two sides, with no tunnelling, diffusion or count of equivalent paths. Where two fragments meet, a constant is per site, and is to be multiplied by both coverages. The adsorbate's atoms vibrate harmonically on a rigid slab, with imaginary modes and those under 50 cm⁻¹ raised to that, which understates the entropy of what is loosely bound. They leave out the layer's own vibrations and the entropy of its arrangements. The products apart have no energy here, so no rise to them is counted.", "°C": [200, 300, 400], "forward": {"rev-vdW-DF2_zero_point_change_to_the_top_eV": -0.19, "rev-vdW-DF2_prefactor_over_the_top_at_300_°C_per_s": "1.9e+12", "log10_rate_constant_per_s": {"rev-vdW-DF2": [-6.5, -3.1, -0.8], "r²SCAN+rVV10": [-6.8, -3.4, -1.0], "optB88-vdW": [-7.7, -4.2, -1.7], "RPBE": [-8.8, -5.1, -2.4], "range": [2.3, 2.0, 1.6], "range_without_RPBE": [1.2, 1.1, 0.9]}}, "from_the_gas": {"about": "Of an ideal gas that is trapped at every collision, and then either leaves or takes this step, on 15 sites a nm². It assumes a free way to where the path begins, which may be a ready hole in the layer, so the real chance may be orders of magnitude lower.", "collisions_per_site_and_s_at_10_Pa": [5100.0, 4700.0, 4300.0], "log10_chance_per_collision_if_the_way_in_is_free": {"rev-vdW-DF2": [-8.0, -7.8, -7.6], "r²SCAN+rVV10": [-9.8, -9.2, -8.8], "optB88-vdW": [-7.0, -7.0, -6.9], "RPBE": [-39.9, -34.1, -30.0], "range": [32.9, 27.1, 23.1], "range_without_RPBE": [2.8, 2.2, 1.9]}}}, "in_rev-vdW-DF2": {"apart": {"Co(tmeda)Cl2*": "Co to 1 Co and 2 Si; Cl to 1 Si (×2)"}, "along_the_path": {"before": {"eV_against_the_top_on_the_structures_mesh": -1.82, "parting_C18–H19_Å": 1.1, "bonded": "Co to 1 Co and 2 Si; Cl to 1 Si (×2)"}, "top": {"eV_against_the_top_on_the_structures_mesh": 0.0, "parting_C18–H19_Å": 1.58, "bonded": "Co to 1 Co and 2 Si; H to 1 Si; Cl to 1 Si (×2)"}, "after": {"eV_against_the_top_on_the_structures_mesh": -1.38, "parting_C18–H19_Å": 2.62, "bonded": "Co to 1 Co and 1 Si; C to 1 Si; H to 1 Co and 1 Si; Cl to 1 Si (×2)"}}, "at_the_top": {"bonds_to_the_slab_Å": {"Co1–Si(s)": [2.49, 2.6], "Co1–Co(s)": [2.5], "H19–Si(s)": [1.75], "Cl26–Si(s)": [2.23], "Cl27–Si(s)": [2.26]}, "own_bonds_Å": {"Co1–N6": 2.32, "C2–N6": 1.48, "N6–C7": 1.48, "N6–C11": 1.48, "C11–C14": 1.52, "Co1–N17": 2.24, "C14–N17": 1.49, "N17–C18": 1.46, "N17–C22": 1.48, "Co1–Cl27": 2.46}, "bader_charge_e": -1.09, "bader_charges_e": {"Co1": 0.54, "C2": 0.29, "N6": -0.93, "C7": 0.31, "C11": 0.31, "C14": 0.31, "N17": -0.95, "C18": 0.13, "C22": 0.29, "Cl26": -0.72, "Cl27": -0.7}, "work_function_eV": {"the_layer_alone": 3.52, "with_it": 2.97}, "moment_of_the_cell_μB": 1.95, "wavenumbers_cm-1": "1288i 52 69 73 81 101 125 131 139 144 162 167 188 199 212 218 231 243 270 282 292 313 333 373 400 446 450 456 501 541 582 755 768 855 911 944 962 989 1002 1019 1029 1046 1085 1107 1117 1150 1186 1220 1226 1259 1263 1323 1351 1357 1387 1390 1405 1416 1424 1431 1433 1435 1438 1447 1451 1455 2868 2873 2881 2885 2888 2962 2979 2992 3001 3012 3049 3057 3066 3067 3105", "to_the_nearest_spectators_Å": ["H20–H(l) 2.05", "H23–H(l) 2.17", "H8–C(l) 2.41"], "structure_Å": "Co1 0.00 0.00 1.69; C2 -0.87 -2.16 3.82; H3 -0.85 -2.63 4.82; H4 -1.86 -1.75 3.62; H5 -0.66 -2.92 3.06; N6 0.15 -1.09 3.73; C7 1.44 -1.70 4.15; H8 1.82 -2.34 3.35; H9 1.29 -2.29 5.07; H10 2.19 -0.93 4.34; C11 -0.15 0.02 4.66; H12 -1.23 0.24 4.59; H13 0.06 -0.28 5.71; C14 0.66 1.26 4.30; H15 0.54 2.03 5.09; H16 1.72 1.02 4.24; N17 0.23 1.81 2.99; C18 1.24 2.62 2.31; H19 1.92 2.31 0.91; H20 2.24 2.46 2.74; H21 0.99 3.69 2.26; C22 -0.99 2.62 3.17; H23 -0.76 3.49 3.81; H24 -1.79 2.03 3.64; H25 -1.35 2.96 2.19; Cl26 2.79 -0.01 2.02; Cl27 -2.43 0.06 2.12; Co(s) -0.60 0.07 -0.73; Si(s) 0.49 -1.79 0.03; Si(s) 0.45 1.95 0.03; Si(s) 3.59 0.07 -0.06; Si(s) -2.80 0.06 -0.11; H(l) 4.26 2.71 3.02; H(l) -0.68 5.50 3.02; C(l) 1.77 -4.48 2.23"}}, "notes": ["Co(tmeda)Cl2* is bound differently on the clean face (Co to 1 Co and 2 Si; N to 1 Si; Cl to 1 Si (×2)), so the two faces' values are of unlike states.", "Past the top further bonds part, to give Co(CH3N(CH2)CH2CH2N(CH3)CH3)Cl* + Cl* + H*, so the path doesn't end at the equation's products.", "The two faces' tops are bound in unlike ways, so their difference includes a change of path.", "In RPBE the reactant lies above the free molecule at this structure, so barriers and rates from that state mean little there."], "doubts": ["Some of these results are doubtful; see the notes after them."], "notes_on_the_results": {"doubts": ["Co(tmeda)Cl2* is 0.52 eV higher in rev-vdW-DF2 in the lowest pose found with no bond past the usual limit.", "Co(tmeda)Cl2* has no bond to the surface, but a Bader charge of -0.78 e in rev-vdW-DF2. The energy of such a transfer of charge depends on the cell's area, and these functionals tend to overstate it.", "In rev-vdW-DF2 2 of 6 starts of Co(tmeda)Cl2* on the clean face didn't stay as they were. The lowest of those became Co(tmeda)Cl* + Cl*, 0.12 eV above the given state, which may be short-lived."]}, "run_times": ["a search for a fragment's layers with the learned potential PET-MAD (234 atoms): 5,157 s on 16 vCPUs (AMD EPYC).", "anneals by molecular dynamics, and relaxations with a learned potential, and not DFT (180 atoms): 103 s on one shared H100.", "relaxations with a learned potential, and not DFT (180 atoms): 1 s on one shared H100.", "rev-vdW-DF2 relaxation of a slab in our DFT code, 4 runs (180 atoms): 101 to 228 s each on 16 vCPUs (AMD EPYC, Intel Xeon).", "rev-vdW-DF2 single point on a slab in our DFT code, with a search for lower electronic states, 3 runs (180 atoms): 62 to 1,088 s each on 16 vCPUs (AMD EPYC, Intel Xeon).", "a search for a fragment's poses with the learned potential PET-MAD (171 atoms): 2,163 s on 16 vCPUs (Intel Xeon).", "a search for a step's saddles with the learned potential PET-MAD, 4 runs (171 to 207 atoms): 2,281 to 4,137 s each on 16 vCPUs (AMD EPYC, Intel Xeon).", "a search for a fragment's poses among spectators with the learned potential PET-MAD (207 atoms): 2,909 s on 16 vCPUs (AMD EPYC).", "rev-vdW-DF2 search for a saddle and its ends in our DFT code, with the learned potential PET-MAD choosing the steps, 3 runs (207 atoms): 3,100 to 20,772 s each on 16 vCPUs (AMD EPYC, Intel Xeon).", "r²SCAN+rVV10 single point on a slab in our DFT code, with a search for lower electronic states (180 atoms): 347 s on 16 vCPUs (AMD EPYC).", "optB88-vdW single point on a slab in our DFT code, with a search for lower electronic states (180 atoms): 307 s on 16 vCPUs (Intel Xeon).", "RPBE single point on a slab in our DFT code, with a search for lower electronic states (180 atoms): 82 s on 16 vCPUs (AMD EPYC).", "rev-vdW-DF2 single point on a slab in our DFT code, with a search for lower electronic states (207 atoms): 1,052 s on 32 vCPUs (Intel Xeon).", "r²SCAN+rVV10 single point on a slab in our DFT code, with a search for lower electronic states (207 atoms): 850 s on 32 vCPUs (Intel Xeon).", "optB88-vdW single point on a slab in our DFT code, with a search for lower electronic states (207 atoms): 653 s on 32 vCPUs (Intel Xeon).", "RPBE single point on a slab in our DFT code, with a search for lower electronic states (207 atoms): 253 s on 32 vCPUs (AMD EPYC).", "rev-vdW-DF2 force constants of an adsorbate by finite differences in our DFT code, 5 runs (207 atoms): 2,286 to 3,010 s each on 16 vCPUs (Intel Xeon)."]}